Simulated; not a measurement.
{"formula": "Ag2MgGeS4", "space_group": "I-4", "property": "surface energy and band edges", "of": {"face": "(1 0 1)", "terminations": ["half a plane of Ag, with S at 0.83 Å beneath it as cut", "half a plane of Ag, with S at 0.76 Å and Ag at 1.27 Å beneath it as cut"]}, "method": {"name": "r²SCAN on a slab", "program": "dft"}, "notes": ["The cut leaves half of one plane on each side, and a face that ends in a whole plane can have very different values.", "The cut breaks 8.5 Ag–S (2.54 to 2.59 Å) and 2.8 Mg–S (2.44 Å) bonds per nm², for the two new faces together.", "The slab's two sides differ, so its energy and stress are their means, and any pair of numbers is in the order of the terminations.", "The slab is bare and stoichiometric. A learned potential (PET-OMat) chose its cut.", "The remaining notes are on the crystal's structure and ground state.", "r²SCAN puts Cu's and Ag's filled d levels too high, so such a compound's gap is typically 0.6 to 1.1 eV too narrow, and can close."], "caution": "Some of these results are doubtful; see the notes after them.", "structure": {"cell": {"a": 5.754, "c": 10.812}, "sites": [["Ag", "2a", 0, 0, 0], ["Ag", "2c", 0, 0.5, 0.25], ["Mg", "2b", 0, 0, 0.5], ["Ge", "2d", 0, 0.5, 0.75], ["S", "8g", 0.217, 0.2689, 0.6314]], "relaxed_in": "r²SCAN", "starting_structure": "a calculated one, made by putting other elements into a structure from the Materials Project or the Crystallography Open Database and relaxing it with the learned potential PET-OMat", "slab": {"atoms": 64, "thickness_A": 20.3, "surface_cell": {"a": 6.77, "b": 10.58, "gamma": 100.2}}}, "values": {"mean_surface_energy_J_per_m2": null, "ionisation_energy_eV": null, "electron_affinity_eV": null}, "ground_state": {"method": "r²SCAN", "program": "dft", "energy_above_hull_meV_per_atom": 3, "magnetic_order": "none"}, "notes_on_the_results": {"notes": ["As cut, the slab has an electric field inside, from a polar cut or from charge that passes between its sides, and it wasn't relaxed. Another termination of this face needn't have one. Such a field tilts a slab's levels, and makes its energy depend on its thickness. So its figures are unreliable, and none is given as a value."], "on_the_method": {"known_error": "None applies, since it gives no value."}}, "run_times": {"this_property": ["The learned potential PET-OMat, first guess at the structure, which DFT may not use (8 atoms): 8 s on 4 vCPUs (AMD EPYC).", "The learned potential PET-OMat, screening and relaxations of candidate slabs, 4 runs (at most 128 atoms): from 76 s (1 face) to 6.3 min (14 faces) on 16 vCPUs (AMD EPYC), summing to 10 min.", "r²SCAN single point, 23 runs: from 18 s (8 atoms, 1,024 k-points) to 4.7 min (96 atoms, 28 k-points, cell with vacuum) on 16 vCPUs, summing to 29 min.", "r²SCAN single point, 8 runs: from 10 s (8 atoms, 54 k-points) to 29 s (32 atoms, 4 k-points, cell with vacuum) on 4 vCPUs (AMD EPYC), summing to 2.4 min.", "r²SCAN relaxation in a fixed cell, 6 runs (cell with vacuum): from 30 s (32 atoms, 6 k-points, 6 steps) to 1.9 min (80 atoms, 4 k-points, 12 steps) on 16 vCPUs (AMD EPYC), summing to 5.9 min.", "r²SCAN single point with band energies, 3 runs (cell with vacuum): from 54 s (48 atoms, 9 k-points, bands at 20 k-points) to 1.8 min (80 atoms, 6 k-points, bands at 14 k-points) on 16 vCPUs (AMD EPYC), summing to 4.3 min.", "r²SCAN single point with band energies (8 atoms, 4×4×4 k-mesh, bands at 1 k-point): 7 s on 4 vCPUs (AMD EPYC).", "HSE06 single point with band energies (8 atoms, 4×4×4 k-mesh, bands at 1 k-point): 25 s on 16 vCPUs (AMD EPYC).", "HSE06 single point, 2 runs (4 k-points, cell with vacuum): 9.5 min (32 atoms) and 26 min (48 atoms) on 16 vCPUs (AMD EPYC).", "Together these used 23 vCPU-hours.", "These runs were for 7 cuts of its faces together."]}}